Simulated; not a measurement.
{"series": "A free film of Hf0.5Zr0.5O2 with faces that come from the fluorite cube's {110}, 8 layers of cations thick, at its crystal's own lattice, with 3 × (HCl taken up) on each face of the cell", "what_changes": "the phase and its face", "about": "These values are gathered from the members' own records, and the series may have further members that aren't given here. A pair of members is compared in the methods that have both. The methods disagree on it if two put it in opposite orders, each by more than any stated margin, and it's otherwise too close to tell if one is within that margin. Signs are counted likewise. A percentage is null where the mean size is within the margin. Agreement between methods doesn't show that they're right.", "quantities": [{"quantity": "the mean surface energy of its two faces, against free HCl at 0 K, in J/m²", "methods_and_checks": ["Single points, in VASP unless another code is named, on r²SCAN+rVV10 structures that the learned potential PET-MAD searched, at 0 K with static nuclei. One-shot HSE06 is HSE06's energy and levels on r²SCAN+rVV10's orbitals, without self-consistency. It hasn't been checked against measurements. A search with twice the effort, from another seed, found a lower form, by over 0.02 J/m², in 3 of 34 films with an ending or moved ions that keep their phase. The largest gain was 0.09 J/m², or 8% of their mean surface energy. The records give the forms so found, but a film with no such start may have missed as much."], "members": [{"member": "monoclinic (P2₁/c), (-101)", "r²SCAN+rVV10": -0.258, "r²SCAN": -0.224, "PBEsol": -0.315, "LDA": -0.608, "one-shot HSE06": -0.154}, {"member": "monoclinic (P2₁/c), (011)", "note": "Some of its molecules are on no cation, and its levels depend on how those are turned, so they aren't compared.", "r²SCAN+rVV10": -0.265, "r²SCAN": -0.255, "PBEsol": -0.29, "LDA": -0.526, "one-shot HSE06": -0.2}, {"member": "monoclinic (P2₁/c), (110)", "r²SCAN+rVV10": -0.238, "r²SCAN": -0.21, "PBEsol": -0.281, "LDA": -0.548, "one-shot HSE06": -0.141}, {"member": "polar orthorhombic (Pca2₁), (011)", "note": "A film that we count as having left this phase is 0.05 J/m² lower in r²SCAN+rVV10. Its faces have over 11 μC/cm² of uncancelled charge. The bare film that its change counts from is only metastable, 0.35 J/m² over one that has left the phase, in r²SCAN+rVV10. Some of its molecules are on no cation, and its levels depend on how those are turned, so they aren't compared."}, {"member": "polar orthorhombic (Pca2₁), (101)", "note": "A film that we count as having left this phase is 0.17 J/m² lower in r²SCAN+rVV10. Its faces have over 11 μC/cm² of uncancelled charge. Any faces with which it leaves its phase are passed over, so its faces needn't be those that it has at other thicknesses. It lies on another cut of the crystal than the one that breaks the fewest bonds, on which it ended higher or left its phase. Its cut leaves part of a rumpled layer on each face, so each of its layers here joins parts of two. Like films may lie on either cut, and a difference between them can be mainly due to that. The bare film that its change counts from lies on another cut of the crystal, so that change includes rearranging the film from one cut to the other. The bare film that its change counts from is only metastable, 0.21 J/m² over one that has left the phase, in r²SCAN+rVV10."}, {"member": "polar orthorhombic (Pca2₁), (110)", "r²SCAN+rVV10": -0.331, "r²SCAN": -0.31, "PBEsol": -0.382, "LDA": -0.664, "one-shot HSE06": -0.243}, {"member": "tetragonal (P4₂/nmc), (100)", "note": "The bare film that its change counts from is only metastable, 0.30 J/m² over one that has left the phase, in r²SCAN+rVV10. Some of its molecules are on no cation, and its levels depend on how those are turned, so they aren't compared.", "r²SCAN+rVV10": -0.342, "r²SCAN": -0.338, "PBEsol": -0.453, "LDA": -0.69, "one-shot HSE06": -0.278}, {"member": "tetragonal (P4₂/nmc), (112)", "note": "A film that we count as having left this phase is 0.20 J/m² lower in r²SCAN+rVV10. Any faces with which it leaves its phase are passed over, so its faces needn't be those that it has at other thicknesses.", "r²SCAN+rVV10": -0.318, "r²SCAN": -0.301, "PBEsol": -0.372, "LDA": -0.638, "one-shot HSE06": -0.225}], "agreement": {"margin": 0.02, "all methods": {"on_each_member's_sign": {"agree": 6, "disagree": 0}, "on_each_pair's_order": {"agree": 10, "disagree": 2, "too_close_to_tell": 3}}, "r²SCAN against r²SCAN+rVV10": {"on_each_member's_sign": {"agree": 6, "disagree": 0}, "on_each_pair's_order": {"agree": 11, "disagree": 0, "too_close_to_tell": 4}, "mean_difference": 0.019, "mean_absolute_difference_as_percent_of_the_mean_size": 6.5, "mean_absolute_difference_in_changes_between_members_as_percent_of_their_mean_size": 26.3}, "PBEsol against r²SCAN+rVV10": {"on_each_member's_sign": {"agree": 6, "disagree": 0}, "on_each_pair's_order": {"agree": 10, "disagree": 0, "too_close_to_tell": 5}, "mean_difference": -0.0568, "mean_absolute_difference_as_percent_of_the_mean_size": 19.5, "mean_absolute_difference_in_changes_between_members_as_percent_of_their_mean_size": 60.0}, "LDA against r²SCAN+rVV10": {"on_each_member's_sign": {"agree": 6, "disagree": 0}, "on_each_pair's_order": {"agree": 10, "disagree": 1, "too_close_to_tell": 4}, "mean_difference": -0.32, "mean_absolute_difference_as_percent_of_the_mean_size": 109.7, "mean_absolute_difference_in_changes_between_members_as_percent_of_their_mean_size": 72.2}, "one-shot HSE06 against r²SCAN+rVV10": {"on_each_member's_sign": {"agree": 6, "disagree": 0}, "on_each_pair's_order": {"agree": 11, "disagree": 0, "too_close_to_tell": 4}, "mean_difference": 0.0852, "mean_absolute_difference_as_percent_of_the_mean_size": 29.2, "mean_absolute_difference_in_changes_between_members_as_percent_of_their_mean_size": 38.0}}}, {"quantity": "the film's energy over the compound's usual crystal, against free HCl at 0 K, in meV per cation", "methods_and_checks": ["Single points, in VASP unless another code is named, on r²SCAN+rVV10 structures that the learned potential PET-MAD searched, at 0 K with static nuclei. One-shot HSE06 is HSE06's energy and levels on r²SCAN+rVV10's orbitals, without self-consistency. It hasn't been checked against measurements. A search with twice the effort, from another seed, found a lower form, by over 0.02 J/m², in 3 of 34 films with an ending or moved ions that keep their phase. The largest gain was 0.09 J/m², or 8% of their mean surface energy. The records give the forms so found, but a film with no such start may have missed as much."], "members": [{"member": "monoclinic (P2₁/c), (-101)", "r²SCAN+rVV10": -70.4, "r²SCAN": -61.3, "PBEsol": -86.1, "LDA": -166.3, "one-shot HSE06": -42.1}, {"member": "monoclinic (P2₁/c), (011)", "note": "Some of its molecules are on no cation, and its levels depend on how those are turned, so they aren't compared.", "r²SCAN+rVV10": -77.7, "r²SCAN": -74.9, "PBEsol": -85.0, "LDA": -154.1, "one-shot HSE06": -58.6}, {"member": "monoclinic (P2₁/c), (110)", "r²SCAN+rVV10": -70.6, "r²SCAN": -62.3, "PBEsol": -83.7, "LDA": -163.0, "one-shot HSE06": -42.0}, {"member": "polar orthorhombic (Pca2₁), (011)", "note": "A film that we count as having left this phase is 0.05 J/m² lower in r²SCAN+rVV10. Its faces have over 11 μC/cm² of uncancelled charge. The bare film that its change counts from is only metastable, 0.35 J/m² over one that has left the phase, in r²SCAN+rVV10. Some of its molecules are on no cation, and its levels depend on how those are turned, so they aren't compared.", "r²SCAN+rVV10": 20.2, "r²SCAN": 35.4, "PBEsol": 12.2, "LDA": -69.0, "one-shot HSE06": 61.3}, {"member": "polar orthorhombic (Pca2₁), (101)", "note": "A film that we count as having left this phase is 0.17 J/m² lower in r²SCAN+rVV10. Its faces have over 11 μC/cm² of uncancelled charge. Any faces with which it leaves its phase are passed over, so its faces needn't be those that it has at other thicknesses. It lies on another cut of the crystal than the one that breaks the fewest bonds, on which it ended higher or left its phase. Its cut leaves part of a rumpled layer on each face, so each of its layers here joins parts of two. Like films may lie on either cut, and a difference between them can be mainly due to that. The bare film that its change counts from lies on another cut of the crystal, so that change includes rearranging the film from one cut to the other. The bare film that its change counts from is only metastable, 0.21 J/m² over one that has left the phase, in r²SCAN+rVV10.", "r²SCAN+rVV10": 3.7, "r²SCAN": 15.9, "PBEsol": 11.4, "LDA": -64.8, "one-shot HSE06": 41.6}, {"member": "polar orthorhombic (Pca2₁), (110)", "r²SCAN+rVV10": -55.7, "r²SCAN": -33.6, "PBEsol": -54.0, "LDA": -146.8, "one-shot HSE06": -3.1}, {"member": "tetragonal (P4₂/nmc), (100)", "note": "The bare film that its change counts from is only metastable, 0.30 J/m² over one that has left the phase, in r²SCAN+rVV10. Some of its molecules are on no cation, and its levels depend on how those are turned, so they aren't compared.", "r²SCAN+rVV10": -4.6, "r²SCAN": 15.9, "PBEsol": -24.4, "LDA": -115.3, "one-shot HSE06": 45.0}, {"member": "tetragonal (P4₂/nmc), (112)", "note": "A film that we count as having left this phase is 0.20 J/m² lower in r²SCAN+rVV10. Any faces with which it leaves its phase are passed over, so its faces needn't be those that it has at other thicknesses.", "r²SCAN+rVV10": 3.9, "r²SCAN": 28.1, "PBEsol": 0.3, "LDA": -97.9, "one-shot HSE06": 61.6}], "agreement": {"margin": 3.0, "all methods": {"on_each_member's_sign": {"agree": 4, "disagree": 4}, "on_each_pair's_order": {"agree": 21, "disagree": 5, "too_close_to_tell": 2}}, "r²SCAN against r²SCAN+rVV10": {"on_each_member's_sign": {"agree": 7, "disagree": 1}, "on_each_pair's_order": {"agree": 25, "disagree": 0, "too_close_to_tell": 3}, "mean_difference": 14.3, "mean_absolute_difference_as_percent_of_the_mean_size": 37.3, "mean_absolute_difference_in_changes_between_members_as_percent_of_their_mean_size": 19.2}, "PBEsol against r²SCAN+rVV10": {"on_each_member's_sign": {"agree": 7, "disagree": 0, "too_close_to_tell": 1}, "on_each_pair's_order": {"agree": 23, "disagree": 0, "too_close_to_tell": 5}, "mean_difference": -7.26, "mean_absolute_difference_as_percent_of_the_mean_size": 25.1, "mean_absolute_difference_in_changes_between_members_as_percent_of_their_mean_size": 23.2}, "LDA against r²SCAN+rVV10": {"on_each_member's_sign": {"agree": 5, "disagree": 3}, "on_each_pair's_order": {"agree": 23, "disagree": 3, "too_close_to_tell": 2}, "mean_difference": -90.8, "mean_absolute_difference_as_percent_of_the_mean_size": 236.6, "mean_absolute_difference_in_changes_between_members_as_percent_of_their_mean_size": 33.3}, "one-shot HSE06 against r²SCAN+rVV10": {"on_each_member's_sign": {"agree": 7, "disagree": 1}, "on_each_pair's_order": {"agree": 24, "disagree": 1, "too_close_to_tell": 3}, "mean_difference": 39.4, "mean_absolute_difference_as_percent_of_the_mean_size": 102.6, "mean_absolute_difference_in_changes_between_members_as_percent_of_their_mean_size": 34.4}}}, {"quantity": "the film's gap, in eV", "methods_and_checks": ["Single points, in VASP unless another code is named, on r²SCAN+rVV10 structures that the learned potential PET-MAD searched, at 0 K with static nuclei. One-shot HSE06 is HSE06's energy and levels on r²SCAN+rVV10's orbitals, without self-consistency. The crystals' ionisation energies in HSE06, one-shot or self-consistent, against 9 from photoemission on oxides and GaN: 7% off on average (our mark is 10%), and 3 are too large in size; the changes between them are 71% off (mark 50%), and 24 of 27 go the right way. This missed our marks. A search with twice the effort, from another seed, found a lower form, by over 0.02 J/m², in 3 of 34 films with an ending or moved ions that keep their phase. The largest gain was 0.09 J/m², or 8% of their mean surface energy. The records give the forms so found, but a film with no such start may have missed as much. With hydrogen on the faces, the levels depend on which of several nearly tied arrangements is lowest. In 33 of our first 94 watered films with several forms, those within 0.1 eV of each other differed by over 0.5 eV in the vacuum's step, and by up to 1.9 eV, or 30% of an ionisation energy. One-shot gaps are wider than self-consistent ones by 10% in TiO2, 32% in CeO2, and within 5% of them in our other compounds that had both."], "members": [{"member": "monoclinic (P2₁/c), (-101)", "r²SCAN+rVV10": 3.72, "one-shot HSE06": 4.84}, {"member": "monoclinic (P2₁/c), (011)", "note": "Some of its molecules are on no cation, and its levels depend on how those are turned, so they aren't compared."}, {"member": "monoclinic (P2₁/c), (110)", "r²SCAN+rVV10": 3.78, "one-shot HSE06": 4.89}, {"member": "polar orthorhombic (Pca2₁), (011)", "note": "A film that we count as having left this phase is 0.05 J/m² lower in r²SCAN+rVV10. Its faces have over 11 μC/cm² of uncancelled charge. The bare film that its change counts from is only metastable, 0.35 J/m² over one that has left the phase, in r²SCAN+rVV10. Some of its molecules are on no cation, and its levels depend on how those are turned, so they aren't compared."}, {"member": "polar orthorhombic (Pca2₁), (101)", "note": "A film that we count as having left this phase is 0.17 J/m² lower in r²SCAN+rVV10. Its faces have over 11 μC/cm² of uncancelled charge. Any faces with which it leaves its phase are passed over, so its faces needn't be those that it has at other thicknesses. It lies on another cut of the crystal than the one that breaks the fewest bonds, on which it ended higher or left its phase. Its cut leaves part of a rumpled layer on each face, so each of its layers here joins parts of two. Like films may lie on either cut, and a difference between them can be mainly due to that. The bare film that its change counts from lies on another cut of the crystal, so that change includes rearranging the film from one cut to the other. The bare film that its change counts from is only metastable, 0.21 J/m² over one that has left the phase, in r²SCAN+rVV10.", "r²SCAN+rVV10": 2.89, "one-shot HSE06": 4.03}, {"member": "polar orthorhombic (Pca2₁), (110)", "r²SCAN+rVV10": 4.1, "one-shot HSE06": 5.22}, {"member": "tetragonal (P4₂/nmc), (100)", "note": "The bare film that its change counts from is only metastable, 0.30 J/m² over one that has left the phase, in r²SCAN+rVV10. Some of its molecules are on no cation, and its levels depend on how those are turned, so they aren't compared."}, {"member": "tetragonal (P4₂/nmc), (112)", "note": "A film that we count as having left this phase is 0.20 J/m² lower in r²SCAN+rVV10. Any faces with which it leaves its phase are passed over, so its faces needn't be those that it has at other thicknesses.", "r²SCAN+rVV10": 3.73, "one-shot HSE06": 4.87}], "agreement": {"margin": 0.05, "one-shot HSE06 against r²SCAN+rVV10": {"on_each_member's_sign": {"agree": 5, "disagree": 0}, "on_each_pair's_order": {"agree": 7, "disagree": 0, "too_close_to_tell": 3}, "mean_difference": 1.13, "mean_absolute_difference_as_percent_of_the_mean_size": 30.9, "mean_absolute_difference_in_changes_between_members_as_percent_of_their_mean_size": 3.2}}}, {"quantity": "the crystal's ionisation energy through the film's faces, as their mean, in eV", "methods_and_checks": ["Single points, in VASP unless another code is named, on r²SCAN+rVV10 structures that the learned potential PET-MAD searched, at 0 K with static nuclei. One-shot HSE06 is HSE06's energy and levels on r²SCAN+rVV10's orbitals, without self-consistency. The crystals' ionisation energies in HSE06, one-shot or self-consistent, against 9 from photoemission on oxides and GaN: 7% off on average (our mark is 10%), and 3 are too large in size; the changes between them are 71% off (mark 50%), and 24 of 27 go the right way. This missed our marks. A search with twice the effort, from another seed, found a lower form, by over 0.02 J/m², in 3 of 34 films with an ending or moved ions that keep their phase. The largest gain was 0.09 J/m², or 8% of their mean surface energy. The records give the forms so found, but a film with no such start may have missed as much. With hydrogen on the faces, the levels depend on which of several nearly tied arrangements is lowest. In 33 of our first 94 watered films with several forms, those within 0.1 eV of each other differed by over 0.5 eV in the vacuum's step, and by up to 1.9 eV, or 30% of an ionisation energy. One-shot gaps are wider than self-consistent ones by 10% in TiO2, 32% in CeO2, and within 5% of them in our other compounds that had both."], "members": [{"member": "monoclinic (P2₁/c), (-101)", "r²SCAN+rVV10": 8.44, "one-shot HSE06": 9.18}, {"member": "monoclinic (P2₁/c), (011)", "note": "Some of its molecules are on no cation, and its levels depend on how those are turned, so they aren't compared."}, {"member": "monoclinic (P2₁/c), (110)", "r²SCAN+rVV10": 8.82, "one-shot HSE06": 9.56}, {"member": "polar orthorhombic (Pca2₁), (011)", "note": "A film that we count as having left this phase is 0.05 J/m² lower in r²SCAN+rVV10. Its faces have over 11 μC/cm² of uncancelled charge. The bare film that its change counts from is only metastable, 0.35 J/m² over one that has left the phase, in r²SCAN+rVV10. Some of its molecules are on no cation, and its levels depend on how those are turned, so they aren't compared."}, {"member": "polar orthorhombic (Pca2₁), (101)", "note": "A film that we count as having left this phase is 0.17 J/m² lower in r²SCAN+rVV10. Its faces have over 11 μC/cm² of uncancelled charge. Any faces with which it leaves its phase are passed over, so its faces needn't be those that it has at other thicknesses. It lies on another cut of the crystal than the one that breaks the fewest bonds, on which it ended higher or left its phase. Its cut leaves part of a rumpled layer on each face, so each of its layers here joins parts of two. Like films may lie on either cut, and a difference between them can be mainly due to that. The bare film that its change counts from lies on another cut of the crystal, so that change includes rearranging the film from one cut to the other. The bare film that its change counts from is only metastable, 0.21 J/m² over one that has left the phase, in r²SCAN+rVV10."}, {"member": "polar orthorhombic (Pca2₁), (110)", "r²SCAN+rVV10": 8.68, "one-shot HSE06": 9.43}, {"member": "tetragonal (P4₂/nmc), (100)", "note": "The bare film that its change counts from is only metastable, 0.30 J/m² over one that has left the phase, in r²SCAN+rVV10. Some of its molecules are on no cation, and its levels depend on how those are turned, so they aren't compared."}, {"member": "tetragonal (P4₂/nmc), (112)", "note": "A film that we count as having left this phase is 0.20 J/m² lower in r²SCAN+rVV10. Any faces with which it leaves its phase are passed over, so its faces needn't be those that it has at other thicknesses.", "r²SCAN+rVV10": 8.95, "one-shot HSE06": 9.66}], "agreement": {"margin": 0.05, "one-shot HSE06 against r²SCAN+rVV10": {"on_each_member's_sign": {"agree": 4, "disagree": 0}, "on_each_pair's_order": {"agree": 6, "disagree": 0}, "mean_difference": 0.735, "mean_absolute_difference_as_percent_of_the_mean_size": 8.4, "mean_absolute_difference_in_changes_between_members_as_percent_of_their_mean_size": 7.2}}}, {"quantity": "the energy of the change from the bare film, against free HCl at 0 K, in eV for each (HCl taken up)", "methods_and_checks": ["Single points, in VASP unless another code is named, on r²SCAN+rVV10 structures that the learned potential PET-MAD searched, at 0 K with static nuclei. One-shot HSE06 is HSE06's energy and levels on r²SCAN+rVV10's orbitals, without self-consistency. It hasn't been checked against measurements. A search with twice the effort, from another seed, found a lower form, by over 0.02 J/m², in 3 of 34 films with an ending or moved ions that keep their phase. The largest gain was 0.09 J/m², or 8% of their mean surface energy. The records give the forms so found, but a film with no such start may have missed as much."], "members": [{"member": "monoclinic (P2₁/c), (-101)", "r²SCAN+rVV10": -1.446, "r²SCAN": -1.277, "PBEsol": -1.252, "LDA": -1.594, "one-shot HSE06": -1.143}, {"member": "monoclinic (P2₁/c), (011)", "note": "Some of its molecules are on no cation, and its levels depend on how those are turned, so they aren't compared.", "r²SCAN+rVV10": -1.684, "r²SCAN": -1.503, "PBEsol": -1.446, "LDA": -1.785, "one-shot HSE06": -1.366}, {"member": "monoclinic (P2₁/c), (110)", "r²SCAN+rVV10": -1.623, "r²SCAN": -1.419, "PBEsol": -1.376, "LDA": -1.738, "one-shot HSE06": -1.259}, {"member": "polar orthorhombic (Pca2₁), (011)", "note": "A film that we count as having left this phase is 0.05 J/m² lower in r²SCAN+rVV10. Its faces have over 11 μC/cm² of uncancelled charge. The bare film that its change counts from is only metastable, 0.35 J/m² over one that has left the phase, in r²SCAN+rVV10. Some of its molecules are on no cation, and its levels depend on how those are turned, so they aren't compared.", "r²SCAN+rVV10": -1.636, "r²SCAN": -1.437, "PBEsol": -1.403, "LDA": -1.764, "one-shot HSE06": -1.288}, {"member": "polar orthorhombic (Pca2₁), (101)", "note": "A film that we count as having left this phase is 0.17 J/m² lower in r²SCAN+rVV10. Its faces have over 11 μC/cm² of uncancelled charge. Any faces with which it leaves its phase are passed over, so its faces needn't be those that it has at other thicknesses. It lies on another cut of the crystal than the one that breaks the fewest bonds, on which it ended higher or left its phase. Its cut leaves part of a rumpled layer on each face, so each of its layers here joins parts of two. Like films may lie on either cut, and a difference between them can be mainly due to that. The bare film that its change counts from lies on another cut of the crystal, so that change includes rearranging the film from one cut to the other. The bare film that its change counts from is only metastable, 0.21 J/m² over one that has left the phase, in r²SCAN+rVV10.", "r²SCAN+rVV10": -1.783, "r²SCAN": -1.597, "PBEsol": -1.519, "LDA": -1.862, "one-shot HSE06": -1.446}, {"member": "polar orthorhombic (Pca2₁), (110)", "r²SCAN+rVV10": -1.757, "r²SCAN": -1.556, "PBEsol": -1.511, "LDA": -1.875, "one-shot HSE06": -1.406}, {"member": "tetragonal (P4₂/nmc), (100)", "note": "The bare film that its change counts from is only metastable, 0.30 J/m² over one that has left the phase, in r²SCAN+rVV10. Some of its molecules are on no cation, and its levels depend on how those are turned, so they aren't compared.", "r²SCAN+rVV10": -1.732, "r²SCAN": -1.531, "PBEsol": -1.546, "LDA": -1.946, "one-shot HSE06": -1.406}], "agreement": {"margin": 0.03, "all methods": {"on_each_member's_sign": {"agree": 7, "disagree": 0}, "on_each_pair's_order": {"agree": 15, "disagree": 1, "too_close_to_tell": 5}}, "r²SCAN against r²SCAN+rVV10": {"on_each_member's_sign": {"agree": 7, "disagree": 0}, "on_each_pair's_order": {"agree": 17, "disagree": 0, "too_close_to_tell": 4}, "mean_difference": 0.192, "mean_absolute_difference_as_percent_of_the_mean_size": 11.5, "mean_absolute_difference_in_changes_between_members_as_percent_of_their_mean_size": 11.6}, "PBEsol against r²SCAN+rVV10": {"on_each_member's_sign": {"agree": 7, "disagree": 0}, "on_each_pair's_order": {"agree": 17, "disagree": 0, "too_close_to_tell": 4}, "mean_difference": 0.23, "mean_absolute_difference_as_percent_of_the_mean_size": 13.8, "mean_absolute_difference_in_changes_between_members_as_percent_of_their_mean_size": 25.7}, "LDA against r²SCAN+rVV10": {"on_each_member's_sign": {"agree": 7, "disagree": 0}, "on_each_pair's_order": {"agree": 16, "disagree": 1, "too_close_to_tell": 4}, "mean_difference": -0.129, "mean_absolute_difference_as_percent_of_the_mean_size": 7.7, "mean_absolute_difference_in_changes_between_members_as_percent_of_their_mean_size": 37.2}, "one-shot HSE06 against r²SCAN+rVV10": {"on_each_member's_sign": {"agree": 7, "disagree": 0}, "on_each_pair's_order": {"agree": 18, "disagree": 0, "too_close_to_tell": 3}, "mean_difference": 0.335, "mean_absolute_difference_as_percent_of_the_mean_size": 20.1, "mean_absolute_difference_in_changes_between_members_as_percent_of_their_mean_size": 19.7}}}, {"quantity": "the mean surface stress, in N/m", "methods_and_checks": ["Single points, in VASP unless another code is named, on r²SCAN+rVV10 structures that the learned potential PET-MAD searched, at 0 K with static nuclei. One-shot HSE06 is HSE06's energy and levels on r²SCAN+rVV10's orbitals, without self-consistency. It hasn't been checked against measurements. A search with twice the effort, from another seed, found a lower form, by over 0.02 J/m², in 3 of 34 films with an ending or moved ions that keep their phase. The largest gain was 0.09 J/m², or 8% of their mean surface energy. The records give the forms so found, but a film with no such start may have missed as much."], "members": [{"member": "monoclinic (P2₁/c), (-101)", "r²SCAN+rVV10": -1.63}, {"member": "monoclinic (P2₁/c), (011)", "note": "Some of its molecules are on no cation, and its levels depend on how those are turned, so they aren't compared.", "r²SCAN+rVV10": -1.38}, {"member": "monoclinic (P2₁/c), (110)", "r²SCAN+rVV10": -1.82}, {"member": "polar orthorhombic (Pca2₁), (011)", "note": "A film that we count as having left this phase is 0.05 J/m² lower in r²SCAN+rVV10. Its faces have over 11 μC/cm² of uncancelled charge. The bare film that its change counts from is only metastable, 0.35 J/m² over one that has left the phase, in r²SCAN+rVV10. Some of its molecules are on no cation, and its levels depend on how those are turned, so they aren't compared."}, {"member": "polar orthorhombic (Pca2₁), (101)", "note": "A film that we count as having left this phase is 0.17 J/m² lower in r²SCAN+rVV10. Its faces have over 11 μC/cm² of uncancelled charge. Any faces with which it leaves its phase are passed over, so its faces needn't be those that it has at other thicknesses. It lies on another cut of the crystal than the one that breaks the fewest bonds, on which it ended higher or left its phase. Its cut leaves part of a rumpled layer on each face, so each of its layers here joins parts of two. Like films may lie on either cut, and a difference between them can be mainly due to that. The bare film that its change counts from lies on another cut of the crystal, so that change includes rearranging the film from one cut to the other. The bare film that its change counts from is only metastable, 0.21 J/m² over one that has left the phase, in r²SCAN+rVV10."}, {"member": "polar orthorhombic (Pca2₁), (110)", "r²SCAN+rVV10": -2.19}, {"member": "tetragonal (P4₂/nmc), (100)", "note": "The bare film that its change counts from is only metastable, 0.30 J/m² over one that has left the phase, in r²SCAN+rVV10. Some of its molecules are on no cation, and its levels depend on how those are turned, so they aren't compared.", "r²SCAN+rVV10": -0.5}, {"member": "tetragonal (P4₂/nmc), (112)", "note": "A film that we count as having left this phase is 0.20 J/m² lower in r²SCAN+rVV10. Any faces with which it leaves its phase are passed over, so its faces needn't be those that it has at other thicknesses.", "r²SCAN+rVV10": -1.47}]}, {"quantity": "the polar shift in the film's middle, as a percentage of the crystal's", "methods_and_checks": ["Single points, in VASP unless another code is named, on r²SCAN+rVV10 structures that the learned potential PET-MAD searched, at 0 K with static nuclei. One-shot HSE06 is HSE06's energy and levels on r²SCAN+rVV10's orbitals, without self-consistency. It hasn't been checked against measurements. A search with twice the effort, from another seed, found a lower form, by over 0.02 J/m², in 3 of 34 films with an ending or moved ions that keep their phase. The largest gain was 0.09 J/m², or 8% of their mean surface energy. The records give the forms so found, but a film with no such start may have missed as much. With hydrogen on the faces, the levels depend on which of several nearly tied arrangements is lowest. In 33 of our first 94 watered films with several forms, those within 0.1 eV of each other differed by over 0.5 eV in the vacuum's step, and by up to 1.9 eV, or 30% of an ionisation energy."], "members": [{"member": "polar orthorhombic (Pca2₁), (011)", "note": "A film that we count as having left this phase is 0.05 J/m² lower in r²SCAN+rVV10. Its faces have over 11 μC/cm² of uncancelled charge. The bare film that its change counts from is only metastable, 0.35 J/m² over one that has left the phase, in r²SCAN+rVV10. Some of its molecules are on no cation, and its levels depend on how those are turned, so they aren't compared.", "r²SCAN+rVV10": 56.0}, {"member": "polar orthorhombic (Pca2₁), (101)", "note": "A film that we count as having left this phase is 0.17 J/m² lower in r²SCAN+rVV10. Its faces have over 11 μC/cm² of uncancelled charge. Any faces with which it leaves its phase are passed over, so its faces needn't be those that it has at other thicknesses. It lies on another cut of the crystal than the one that breaks the fewest bonds, on which it ended higher or left its phase. Its cut leaves part of a rumpled layer on each face, so each of its layers here joins parts of two. Like films may lie on either cut, and a difference between them can be mainly due to that. The bare film that its change counts from lies on another cut of the crystal, so that change includes rearranging the film from one cut to the other. The bare film that its change counts from is only metastable, 0.21 J/m² over one that has left the phase, in r²SCAN+rVV10.", "r²SCAN+rVV10": 53.0}, {"member": "polar orthorhombic (Pca2₁), (110)", "r²SCAN+rVV10": 89.0}]}]}